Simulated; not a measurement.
{"formula": "Ti4CN3", "space_group": "R-3m", "property": "surface energy and work function", "of": {"face": "(0 1 -1 5)", "termination": "half a plane of N, with Ti at 0.31 Å, N at 0.61 Å, Ti at 0.89 Å and C at 1.19 Å beneath it as cut"}, "method": {"name": "r²SCAN on a slab", "program": "dft", "known_error": "In our r²SCAN tests, work functions were 0.2 eV too low on average and up to 0.7 (37 faces of 16 crystals), and five elements' mean surface energies within 21% of measurement; compounds' are untested."}, "notes": ["The surface stress is rough: in our test on one face of a metal, it went from 0.8 to 1.9 N/m with the mesh and the thickness.", "The cut leaves half of one plane on each side, and a face that ends in a whole plane can have very different values.", "The cut breaks 46.4 Ti–Ti (2.98 to 3.04 Å), 21.6 Ti–N (2.12 to 2.15 Å) and 6.2 Ti–C (2.12 Å) bonds per nm², for the two new faces together.", "The slab is bare and stoichiometric. A learned potential (PET-OMat) chose its cut and starting positions, from which r²SCAN relaxed it. A reconstruction may have been missed, and no other thickness was tried."], "values": {"surface_energy_J_per_m2": 1.99, "work_function_eV": 3.48, "tensile_surface_stress_averaged_over_directions_N_per_m": 2.2, "outer_atoms_move_out_from_slab_middle_A": {"N": -0.08}}, "structure": {"cell": {"a": 3.008, "c": 29.523}, "sites": [["Ti", "6c", 0, 0, 0.1257], ["Ti", "6c", 0, 0, 0.3748], ["C", "3a", 0, 0, 0], ["N", "3b", 0, 0, 0.5], ["N", "6c", 0, 0, 0.2488]], "relaxed_in": "r²SCAN", "starting_structure": "a calculated one from the Materials Project", "slab": {"atoms": 80, "thickness_A": 11.9, "surface_cell": {"a": 6.02, "b": 10.86, "gamma": 82.0}}}, "ground_state": {"method": "r²SCAN", "program": "dft", "energy_above_hull_meV_per_atom": 11, "magnetic_order": "none"}, "notes_on_the_results": {"notes": ["Another cut of this face gives 2.11 J/m², as the mean of its two sides.", "Another cut of this face gives 2.1 J/m², as the mean of its two sides."]}, "run_times": {"this_property": ["The learned potential PET-OMat, first guess at the structure, which DFT may not use (8 atoms): 15 s on 4 vCPUs (Intel Xeon).", "The learned potential PET-OMat, screening and relaxations of candidate slabs, 3 runs (at most 112 atoms): from 31 s (1 face) to 2.8 min (13 faces) on 16 vCPUs (AMD EPYC), summing to 4.1 min.", "r²SCAN relaxation in a fixed cell (40 atoms, 36 k-points, cell with vacuum, 7 steps): 47 s on 16 vCPUs (Intel Xeon).", "r²SCAN single point, 2 runs: 64 s (40 atoms, 90 k-points, cell with vacuum) and 98 s (8 atoms, 2,790 k-points) on 4 vCPUs.", "r²SCAN relaxation in a fixed cell, 4 runs (cell with vacuum): from 75 s (32 atoms, 84 k-points, 5 steps) to 3.0 min (80 atoms, 24 k-points, 6 steps) on 16 vCPUs (AMD EPYC), summing to 7.4 min.", "r²SCAN single point, 6 runs: from 37 s (16 atoms, 1,260 k-points) to 2.7 min (80 atoms, 45 k-points, cell with vacuum) on 16 vCPUs (AMD EPYC), summing to 8.6 min.", "r²SCAN single point (8 atoms, 2,520 k-points): 56 s on 4 vCPUs (AMD EPYC).", "Together these used 5.8 vCPU-hours.", "These runs were for 5 cuts of its faces together."]}}